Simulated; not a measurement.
{"formula": "Ba2AlV2F11", "space_group": "P3_2", "property": "electric field gradients and quadrupole couplings", "method": {"name": "r²SCAN+U (U = 1 eV on V)", "program": "dft", "known_error": "In our tests on 74 crystals, none a known magnet or with a U, 83 quadrupole couplings lay typically 10% from the measured ones, but small ones can be far off, and in four salts with nearly degenerate d orbitals Fe's Mössbauer splittings were mostly 1.6 to 3 times too large."}, "notes": ["The gradients are for atoms at rest. Vzz is the tensor's principal value of largest size. A coupling is the size of eQVzz/h, for the isotope's tabulated quadrupole moment Q (Stone, IAEA, INDC(NDS)-0833, 2021). A site's number counts its element's sites in the structure's order.", "The gradients are those of the magnetic state, whose order, uneven filling of the orbitals or slight distortion can give a site a gradient or an asymmetry that the structure's symmetry forbids. Where it makes a site's atoms differ, the largest is given. An NQR line leaves out the hyperfine field of that order, which would split it.", "The remaining notes are on the crystal's structure and ground state.", "In our tests on five chlorides and bromides, the gap in r²SCAN with a U was up to 1.5 eV too narrow. We have tested no fluoride, whose gap may be several eV too narrow.", "r²SCAN+U can choose the wrong magnetic order, or give one to a crystal that really has none."], "caution": "Some of these results are doubtful; see the notes after them.", "structure": {"cell": {"a": 7.365, "c": 14.222}, "sites": [["Ba", "3a", 0.0089, 0.1352, 0], ["Ba", "3a", 0.1604, 0.5201, 0.5319], ["Al", "3a", 0.4977, 0.1667, 0.1271], ["V", "3a", 0.0125, 0.6747, 0.1193], ["V", "3a", 0.4406, 0.1542, 0.6111], ["F", "3a", -0.0124, 0.6011, 0.258], ["F", "3a", 0.0236, 0.7571, 0.9795], ["F", "3a", 0.1021, 0.4226, 0.8353], ["F", "3a", 0.135, 0.0317, 0.8225], ["F", "3a", 0.1465, 0.3552, 0.309], ["F", "3a", 0.1517, 0.5061, 0.0809], ["F", "3a", 0.2959, 0.2314, 0.1358], ["F", "3a", 0.4334, 0.0722, 0.0137], ["F", "3a", 0.4143, 0.2658, 0.469], ["F", "3a", 0.548, 0.225, 0.7568], ["F", "3a", 0.5462, 0.2362, 0.2503]], "relaxed_in": "r²SCAN+U (U = 1 eV on V)", "starting_structure": "a calculated one from the Materials Project"}, "values": {"sites": {"Ba1": {"Vzz_1e21_V_per_m2": -9.57, "asymmetry": 0.53, "isotope": "137Ba", "quadrupole_coupling_size_MHz": 54.6, "highest_NQR_line_MHz": 28.6}, "Ba2": {"Vzz_1e21_V_per_m2": -11.6, "asymmetry": 0.61, "isotope": "137Ba", "quadrupole_coupling_size_MHz": 65.9, "highest_NQR_line_MHz": 35.0}, "Al": {"Vzz_1e21_V_per_m2": 2.08, "asymmetry": 0.53, "Vzz_axis": "towards a neighbouring F", "isotope": "27Al", "quadrupole_coupling_size_MHz": 7.37, "highest_NQR_line_MHz": 2.11}, "V1": {"Vzz_1e21_V_per_m2": 5.85, "asymmetry": 0.39, "isotope": "51V", "quadrupole_coupling_size_MHz": 7.35, "highest_NQR_line_MHz": 1.55}, "V2": {"Vzz_1e21_V_per_m2": 5.82, "asymmetry": 0.32, "isotope": "51V", "quadrupole_coupling_size_MHz": 7.32, "highest_NQR_line_MHz": 1.55}, "F1": {"Vzz_1e21_V_per_m2": -5.58, "asymmetry": 0.37}, "F2": {"Vzz_1e21_V_per_m2": -3.36, "asymmetry": 0.42}, "F3": {"Vzz_1e21_V_per_m2": 6.03, "asymmetry": 0.51}, "F4": {"Vzz_1e21_V_per_m2": 3.1, "asymmetry": 0.14}, "F5": {"Vzz_1e21_V_per_m2": 4.31, "asymmetry": 0.17}, "F6": {"Vzz_1e21_V_per_m2": 3.7, "asymmetry": 0.34}, "F7": {"Vzz_1e21_V_per_m2": 5.33, "asymmetry": 0.19}, "F8": {"Vzz_1e21_V_per_m2": 7.31, "asymmetry": 0.27}, "F9": {"Vzz_1e21_V_per_m2": 5.49, "asymmetry": 0.82}, "F10": {"Vzz_1e21_V_per_m2": 6.01, "asymmetry": 0.75}, "F11": {"Vzz_1e21_V_per_m2": -5.21, "asymmetry": 0.78}}}, "ground_state": {"method": "r²SCAN+U", "program": "dft", "energy_above_hull_meV_per_atom": 44, "magnetic_order": "ferrimagnetic"}, "notes_on_the_results": {"notes": ["By Löwdin's projections, Al's p orbital along the axis of Vzz holds 0.38 electrons, and the two across it 0.38 each on average. These counts move charge from anions to cations, so they compare only between sites with like neighbours, and to about 0.03 electron. In our tests an imbalance of under 0.2 electron followed the gradient poorly.", "Where the asymmetry is near 1, Vzz's sign and axis say little.", "The remaining notes are on the crystal's structure and ground state.", "Its opposed V moments are equal, as in an antiferromagnet, and it counts as ferrimagnetic only because no symmetry relates their sites."]}, "run_times": {"this_property": ["r²SCAN+U single point with electric field gradients (48 atoms, 72 k-points, spin-polarised): 66 s on 16 vCPUs (AMD EPYC).", "r²SCAN+U single point (48 atoms, 72 k-points, spin-polarised): 2.3 min on 16 vCPUs (AMD EPYC).", "Together these used 55 vCPU-minutes."]}}